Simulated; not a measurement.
{"stack": "SiO₂ on strained Si₀.₇₅Ge₀.₂₅(110)", "model": "The clean cell has 231 atoms and is 10.9 × 11.5 Å in the plane. It repeats 19 Å of Si₀.₇₅Ge₀.₂₅ and 12 Å of amorphous SiO₂, with no vacuum. In the plane the Si₀.₇₅Ge₀.₂₅ has r²SCAN's lattice constant of Si (a = 5.444 Å). The alloy has its share of Ge in each plane, at random, but its atoms that bond to the film's anions are all Si, and so are those that bear H. Its band edges are those of a 16-atom cell, which in r²SCAN lay within 0.06 eV (about 10% of the gap) of the mean of six random 64-atom ones. The film is one small, fully bonded network of about 2.3 g/cm³, which stands in for the glass. The channel's atoms with one, two and three bonds to O number 10, 1 and 0 at interface 1, and 10, 0 and 0 at interface 2. The cell has the bonds of a model of SiO₂ on Si(110). That is one of 48 networks that were annealed by switching bonds under a model of springs, with six H atoms on chosen sorts of site. The learned potential PET-MAD relaxed the lowest, and r²SCAN chose among eight for a low energy, a clean gap, a small field in the channel and a usual density. The cell was aged until 47 anneals and pushes with PET-MAD proposed nothing that r²SCAN put 0.01 eV lower. r²SCAN then relaxed its atoms and its period. A real interface has many local structures, and this is only one.", "method": "Plane-wave PAW DFT, with waves that fade out about a cutoff of 510 eV and end at 561, the one k-point (¼, ¼, ¼) and 0.01 eV of Gaussian smearing. The meta-GGA r²SCAN and the screened hybrid HSE06 each relaxed all the atoms, at a fixed lattice. A layer's band edges are calculated apart, in the same functional on a k-mesh, and lined up by the potential at its inner atoms. They are the bulk material's, and lack a thin layer's confinement, though a monolayer's are those of the lone sheet. A crystal's have r²SCAN's shift from spin–orbit coupling, which nothing else has, and a glass's lie in the tails of its bands. The edges of Si₀.₇₅Ge₀.₂₅ are its own crystal's, with the stack's lattice, over the whole zone and with r²SCAN's shift from spin–orbit coupling. The edges of amorphous SiO₂ are the mean highest filled and lowest empty levels of 6 bulk cells of about 110 atoms, less any on an atom that lacks a bond. They lie in its bands' tails, lack spin–orbit coupling, and in HSE06 scatter by 0.03 and 0.02 eV. Learned potentials quenched those cells, which were picked from more for a low energy and a wide gap, and DFT relaxed them.", "known_errors": "Against 36 measured valence offsets at insulators, HSE06 was 0.73 eV off on average (36% of their size), mostly too low. That missed our marks, but beat predicting no change between like cases. Against 21 measured barriers for electrons, counted from either edge of the channel, HSE06 was 0.62 eV off on average (19% of their size). That missed our marks, but beat predicting no change between like cases. Laboratories differ by over 1 eV on several of these pairs, and many samples have an interlayer that these stacks lack. So small an interface with a glass has a dipole of its own: over the unstrained models of SiO₂ on Si(001), HSE06's barrier for holes runs from 3.4 to 4.1 eV, a range of 18%. G₀W₀'s edges aren't shown to be better than the hybrids'. It has no vertex terms or vibrations, its gap of Si is 1.41 eV, or 26% over the 1.12 measured at room temperature, and a start from r²SCAN made seven crystals' gaps 6 to 15% narrower.", "band_offsets": [{"at": "interface 1, strained Si₀.₇₅Ge₀.₂₅(110) under SiO₂", "from": "Si₀.₇₅Ge₀.₂₅", "into": "amorphous SiO₂", "barrier for holes, eV": {"HSE06": 3.81, "HISS": 4.31, "TASK": 3.56, "r²SCAN": 3.2}, "barrier for electrons, eV": {"HSE06": 2.77, "HISS": 3.07, "TASK": 4.12, "r²SCAN": 2.61}}, {"at": "interface 2, strained Si₀.₇₅Ge₀.₂₅(110) under SiO₂", "from": "Si₀.₇₅Ge₀.₂₅", "into": "amorphous SiO₂", "barrier for holes, eV": {"HSE06": 3.87, "HISS": 4.39, "TASK": 3.63, "r²SCAN": 3.27}, "barrier for electrons, eV": {"HSE06": 2.71, "HISS": 3.0, "TASK": 4.05, "r²SCAN": 2.55}}], "layers": [{"material": "Si₀.₇₅Ge₀.₂₅", "heights_angstrom": [0.0, 19.1], "bulk_gap_eV": {"HSE06": 0.9, "HISS": 1.16, "TASK": 0.82, "r²SCAN": 0.55}, "the edges' shifts by G₀W₀ from HSE06, in the bulk crystal, eV": {"valence": -0.55, "conduction": -0.29}, "HSE06's slope of an electron's energy along z, eV/nm, by a fit that is drawn towards zero where the sites scatter": -0.02}, {"material": "amorphous SiO₂", "heights_angstrom": [19.1, 31.3], "bulk_gap_eV": {"HSE06": 7.47, "HISS": 8.54, "TASK": 8.5, "r²SCAN": 6.36}, "HSE06's slope of an electron's energy along z, eV/nm, by a fit that is drawn towards zero where the sites scatter": -0.01}], "this_cell's_own_gap_at_its_k_point_eV": {"HSE06": 1.8, "HISS": 2.07, "TASK": 1.73, "r²SCAN": 1.42}, "structure_in_HSE06": {"lattice_angstrom": [[10.889, 0.0, 0.0], [0.0, 11.549, 0.0], [-0.119, 0.848, 31.266]], "symbols": ["Si", "Si", "Si", "Si", "Si", "Si", "Si", "Si", "Si", "Si", "Si", "Si", "Si", "Si", "Si", "Si", "Ge", "Si", "Si", "Ge", "Si", "Si", "Si", "Ge", "Si", "Si", "Si", "Si", "Ge", "Si", "Si", "Si", "Si", "Si", "Ge", "Ge", "Ge", "Ge", "Si", "Si", "Ge", "Si", "Si", "Si", "Si", "Si", "Si", "Si", "Si", "Si", "Si", "Ge", "Si", "Si", "Ge", "Si", "Si", "Ge", "Si", "Si", "Si", "Si", "Ge", "Si", "Si", "Si", "Si", "Si", "Ge", "Si", "Si", "Ge", "Si", "Si", "Si", "Si", "Si", "Ge", "Si", "Si", "Ge", "Si", "Si", "Ge", "Si", "Si", "Ge", "Si", "Ge", "Si", "Ge", "Si", "Si", "Si", "Si", "Si", "Si", "Si", "Si", "Si", "Ge", "Si", "Si", "Si", "Ge", "Ge", "Si", "Si", "Si", "Si", "Si", "Si", "Si", "Si", "Si", "Si", "Si", "Si", "Si", "Si", "H", "Si", "H", "H", "H", "Si", "H", "O", "H", "Si", "Si", "Si", "Si", "Si", "Si", "Si", "Si", "Si", "Si", "Si", "Si", "Si", "Si", "Si", "Si", "Si", "Si", "Si", "Si", "Si", "Si", "Si", "Si", "Si", "Si", "Si", "Si", "Si", "Si", "O", "O", "O", "O", "O", "O", "O", "O", "O", "O", "O", "O", "O", "O", "O", "O", "O", "O", "O", "O", "O", "O", "O", "O", "O", "O", "O", "O", "O", "O", "O", "O", "O", "O", "O", "O", "O", "O", "O", "O", "O", "O", "O", "O", "O", "O", "O", "O", "O", "O", "O", "O", "O", "O", "O", "O", "O", "O", "O", "O", "O", "O", "O", "O", "O", "O", "O", "O", "O", "O", "O", "O"], "positions_angstrom": [[1.51, 4.1, 0.55], [6.68, 4.14, 0.85], [2.9, 2.21, 0.79], [1.5, 0.32, 0.64], [7.93, 2.17, 0.65], [6.63, 0.23, 0.87], [2.86, 6.04, 0.68], [2.73, 9.88, 0.73], [1.47, 7.91, 0.67], [7.97, 6.08, 0.64], [8.07, 9.94, 0.81], [6.71, 8.04, 0.85], [0.0, 0.31, 2.52], [4.05, 2.19, 2.8], [5.35, 0.25, 2.8], [9.5, 2.21, 2.47], [0.01, 7.95, 2.58], [4.03, 6.05, 2.72], [3.99, 9.91, 2.71], [5.39, 8.0, 2.8], [9.49, 6.03, 2.47], [9.54, 9.93, 2.62], [0.02, 4.13, 2.46], [5.4, 4.13, 2.83], [1.23, 0.27, 4.55], [6.79, 0.29, 4.62], [1.3, 7.95, 4.62], [6.83, 7.95, 4.68], [2.61, 2.2, 4.65], [2.67, 6.05, 4.61], [1.28, 4.17, 4.49], [8.16, 2.2, 4.47], [8.2, 6.05, 4.5], [6.86, 4.13, 4.67], [2.64, 9.91, 4.65], [8.19, 9.91, 4.6], [-0.02, 4.15, 6.5], [4.08, 2.21, 6.59], [4.08, 6.05, 6.5], [5.47, 4.15, 6.56], [9.47, 2.17, 6.48], [9.5, 6.09, 6.47], [10.85, 0.25, 6.51], [5.46, 0.26, 6.56], [4.08, 9.9, 6.57], [9.51, 9.89, 6.58], [10.86, 7.98, 6.55], [5.43, 7.97, 6.57], [1.33, 4.11, 8.48], [6.77, 4.1, 8.49], [2.7, 2.22, 8.53], [1.35, 0.27, 8.47], [8.12, 2.19, 8.47], [6.79, 0.27, 8.49], [2.72, 6.05, 8.47], [2.74, 9.88, 8.5], [1.34, 8.0, 8.48], [8.12, 6.07, 8.42], [8.14, 9.9, 8.5], [6.75, 8.01, 8.52], [-0.04, 11.82, 10.43], [4.01, 2.2, 10.46], [5.4, 11.82, 10.44], [9.49, 2.19, 10.39], [0.02, 8.02, 10.43], [4.08, 6.09, 10.43], [4.04, 9.86, 10.47], [5.43, 7.99, 10.48], [9.55, 6.07, 10.39], [9.51, 9.9, 10.41], [-0.01, 4.09, 10.41], [5.42, 4.13, 10.46], [1.35, 11.81, 12.35], [6.78, 11.84, 12.4], [1.31, 8.03, 12.4], [6.74, 7.99, 12.43], [2.68, 2.19, 12.39], [2.68, 6.07, 12.35], [1.32, 4.1, 12.35], [8.13, 2.19, 12.31], [8.14, 6.06, 12.38], [6.78, 4.09, 12.41], [2.71, 9.9, 12.41], [8.16, 9.9, 12.38], [0.01, 4.16, 14.29], [4.06, 2.17, 14.29], [4.1, 6.07, 14.33], [5.42, 4.07, 14.32], [9.52, 2.22, 14.24], [9.53, 6.07, 14.3], [0.02, 11.78, 14.34], [5.42, 11.83, 14.32], [4.03, 9.92, 14.38], [9.49, 9.86, 14.37], [-0.03, 7.98, 14.35], [5.43, 8.04, 14.39], [1.46, 4.1, 16.14], [6.74, 4.09, 16.25], [2.78, 2.17, 16.25], [1.36, 11.85, 16.33], [8.2, 2.19, 16.26], [6.76, 11.83, 16.25], [2.73, 6.04, 16.26], [2.71, 9.93, 16.37], [1.31, 7.97, 16.36], [8.08, 6.06, 16.19], [8.08, 9.91, 16.25], [6.69, 8.02, 16.39], [-0.03, 11.82, 18.25], [4.12, 2.18, 18.2], [5.45, 11.8, 18.2], [9.67, 2.33, 18.17], [10.66, 7.98, 18.24], [4.04, 5.98, 18.2], [4.0, 9.98, 18.37], [5.28, 7.95, 18.36], [9.52, 5.94, 18.04], [9.41, 9.98, 18.16], [0.2, 4.2, 18.06], [5.45, 4.11, 18.22], [3.2, 2.18, 19.37], [0.29, 7.93, 20.52], [9.86, 7.96, 21.18], [3.68, 9.9, -0.41], [5.71, 4.18, -0.26], [6.78, 10.9, 26.99], [6.67, 0.72, 26.48], [0.8, 10.06, 24.83], [0.4, 9.2, 24.83], [8.1, 7.28, 23.49], [3.61, 6.71, 25.75], [7.7, 0.83, 23.01], [8.82, 6.48, 26.29], [0.81, 7.05, 26.95], [4.81, 2.08, 29.93], [3.35, 3.69, 22.74], [7.97, 4.13, 19.92], [10.2, 2.29, 24.18], [7.24, 9.71, 24.41], [2.4, 10.28, 24.97], [6.08, 3.42, 23.6], [6.11, 8.2, 21.32], [8.94, 10.83, 29.1], [4.77, 7.99, 29.85], [7.47, 3.37, 29.01], [0.37, 9.2, 29.07], [4.09, 9.28, 27.28], [0.8, 4.47, 28.83], [9.47, 3.45, 26.96], [4.46, 8.35, 23.61], [2.66, 2.3, 27.95], [0.56, 12.13, 28.98], [7.43, 6.56, 29.0], [1.77, 10.66, 20.57], [7.43, 10.87, 20.46], [2.07, 0.98, 23.15], [1.92, 5.34, 20.42], [3.89, 3.81, 25.56], [8.72, 4.6, 22.94], [3.23, 9.3, 23.98], [8.65, 2.75, 19.38], [3.26, 2.7, 26.52], [8.43, 8.87, 23.66], [8.14, 2.81, 27.65], [4.11, 6.88, 24.22], [8.27, 4.13, 21.49], [2.68, 11.79, 24.46], [8.14, 7.04, 27.64], [3.87, 8.89, 28.84], [6.43, 11.73, 19.52], [4.64, 8.23, 22.0], [7.5, 10.9, 28.43], [4.0, 3.06, 30.93], [3.78, 6.99, 30.66], [6.99, 7.23, 22.29], [6.09, 7.68, 19.8], [8.07, 11.91, 21.51], [2.01, 6.97, 25.86], [6.4, 4.1, 19.57], [6.61, 2.01, 23.02], [0.89, 5.78, 27.92], [2.5, 4.52, 21.67], [9.95, 3.71, 23.45], [0.49, 8.53, 30.54], [7.39, 4.96, 28.94], [1.05, 4.34, 19.48], [1.01, 8.32, 27.9], [8.84, 10.92, 30.71], [1.03, 6.56, 20.99], [9.03, 1.27, 23.78], [0.7, 1.69, 23.63], [1.13, 10.62, 29.15], [8.53, 10.13, 19.55], [7.02, 11.16, 23.78], [2.19, 3.64, 28.72], [3.76, 1.51, 28.85], [0.86, 11.59, 19.62], [8.32, 6.99, 30.3], [9.69, 9.45, 28.73], [5.52, 9.0, 30.87], [10.12, 2.54, 25.79], [9.18, 6.16, 23.01], [4.37, 7.85, 26.58], [7.6, 9.94, 25.97], [8.61, 5.5, 19.35], [5.34, 3.28, 25.04], [6.66, 9.72, 21.29], [5.33, 10.27, 27.2], [2.94, 4.06, 24.27], [5.84, 8.91, 24.25], [1.39, 1.32, 27.82], [9.89, 12.04, 28.57], [10.49, 3.6, 28.2], [9.07, 4.89, 26.34], [2.89, 10.03, 26.5], [0.68, 1.33, 30.41], [5.92, 7.15, 29.09], [5.95, 2.86, 29.1], [5.52, 0.92, 30.8], [7.36, 4.38, 23.81], [0.56, 4.86, 30.38], [1.96, 11.47, 21.95], [3.08, 2.11, 22.58], [7.84, 6.85, 25.05], [10.3, 7.16, 26.14], [3.12, 5.97, 19.56], [3.13, 10.29, 19.75], [1.08, 9.26, 20.98], [4.95, 3.97, 22.57], [4.0, 5.24, 26.3], [8.32, 2.93, 30.33]]}, "run_times": ["r²SCAN relaxation (231 atoms): 51 s on 16 vCPUs (AMD EPYC).", "r²SCAN single point with a search for lower states in the DFT code (231 atoms): 155 s on 16 vCPUs (AMD EPYC).", "HSE06 relaxation (231 atoms): 279 s on 16 vCPUs (AMD EPYC).", "HSE06 single point with a search for lower states in the DFT code (231 atoms): 31 s on one H200.", "HISS single point with a search for lower states in the DFT code (231 atoms): 48 s on one H200.", "TASK single point with a search for lower states in the DFT code (231 atoms): 124 s on 16 vCPUs (AMD EPYC)."]}